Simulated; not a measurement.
{"formula": "Hf3NbZn4", "space_group": "P4/mmm", "property": "magnetic ground state among collinear orders", "method": {"name": "r²SCAN", "program": "dft", "known_error": "On metals with no moment on V to Ni or in an f shell in our tests, it told rightly whether a magnet has a net moment or is an antiferromagnet in 4 of 7, gave moments to 7 of 18 that have no magnetic order, and made weak magnets' moments several times too large. Its competing phases and elements may have used any of our builds. Put on one zero, their energies agreed within 0.13 meV per atom in nine of ten, but about one magnetic run in fifty ended in another state."}, "notes": ["The moments are spins alone, and a site's is that within a sphere whose radius is about 0.4 of its atom's shortest bond.", "The values with spin–orbit coupling rest on a further run, with no atom moved and the spins started along c. All the others leave it out."], "caution": "Some of these results are doubtful; see the notes after them.", "structure": {"cell": {"a": 3.336, "c": 12.397}, "sites": [["Hf", "1a", 0, 0, 0], ["Hf", "2g", 0, 0, 0.2579], ["Nb", "1b", 0, 0, 0.5], ["Zn", "2h", 0.5, 0.5, 0.1296], ["Zn", "2h", 0.5, 0.5, 0.3834]], "relaxed_in": "r²SCAN", "starting_structure": "a calculated one from the Alexandria database"}, "values": {"magnetic_order": "antiferromagnetic", "kind_of_order_is_decided_in_this_method": true, "net_moment_μB_per_formula_unit": 0.0, "site_moments_μB": {"Nb": [0.34, -0.34]}, "with_spin_orbit": {"sizes_of_spin_moments_μB": {"Nb": 0.33}}, "without_it_on_the_same_k_points": {"sizes_of_spin_moments_μB": {"Nb": 0.33}}, "list_of_orders": [{"order": "spins opposed in all of the Nb–Nb pairs at 3.34 Å and half at 12.32 Å", "energy_meV_per_magnetic_atom": -12.0}, {"order": "spins opposed in all of the Nb–Nb pairs at 3.34 Å and all at 12.32 Å", "energy_meV_per_magnetic_atom": -11.1}, {"order": "the ground state's order (spins opposed in all of the Nb–Nb pairs at 3.34 Å and none at 12.32 Å)", "energy_meV_per_magnetic_atom": -11.1}, {"order": "no moments", "energy_meV_per_magnetic_atom": 0}]}, "ground_state": {"method": "r²SCAN", "program": "dft", "energy_above_hull_meV_per_atom": 71}, "notes_on_the_results": {"notes": ["By their coarse meshes of k-points, the list's energies can be several meV off.", "Spins are opposed in all of the Nb–Nb pairs at 3.34 Å and in none at 4.72 Å. The spins form alternating (110) layers, 2.4 Å apart. Only some starts reach its moments, and DFT often gives such a metal moments that the real one lacks, so this one's may not be real.", "This is the lowest state found from nine collinear starts. The list's distances and energies, per Nb, are from rougher runs with fewer k-points, on the structure relaxed from parallel spins. With the two compared states relaxed and with the full k-points, this state lies 15.6 meV per Nb below the state without moments. The order that is lowest in the list ends 0.2 meV per Nb above this one."]}}